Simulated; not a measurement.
{"formula": "TiTaNbW", "space_group": "Cmm2", "property": "magnetic moments under pressure", "method": {"name": "r²SCAN, from cells of slightly less and more volume with the shape and atoms relaxed, at 0 K", "program": "dft", "known_error": "In our tests of r²SCAN on three strongly magnetic metals, the net moment's fall with pressure was within 12% of the measured one in two of them, but three times too small in YFe₂, and in 29 crystals whose d ln m/d ln V was 1 or more, another meta-GGA found no magnetic order in half, and typically differed by a factor of two in the rest."}, "notes": ["The values leave out spin–orbit coupling."], "caution": "The crystal's structure or ground state is in some doubt; see the notes after the results.", "structure": {"cell": {"a": 3.239, "b": 4.564, "c": 9.284}, "sites": [["Ti", "2a", 0, 0, 0], ["Ta", "2a", 0, 0, 0.479], ["Nb", "2b", 0, 0.5, 0.7396], ["W", "2b", 0, 0.5, 0.236]], "relaxed_in": "r²SCAN", "starting_structure": "a calculated one from the Alexandria database"}, "values": {"log_moment_slope_with_log_volume": 4.52, "hydrostatic_bulk_modulus_GPa": 182}, "ground_state": {"method": "r²SCAN", "program": "dft", "energy_above_hull_meV_per_atom": 68, "magnetic_order": "antiferromagnetic"}, "notes_on_the_results": {"notes": ["With 2% less and more volume (steps of 0.02 in ln V), and the shape and atoms relaxed, in the same magnetic order, the pressure changes by +3.77 and −3.50 GPa, which is a bulk modulus of 182 GPa. Each 1% of volume changes a by 0.30%, b by 0.33% and c by 0.37%.", "The integral of the spin density's size, which is 0.17 μB per atom, changes by −9.43% when squeezed and by +8.65% when stretched, so d ln m/d ln V is 4.52.", "The remaining notes are on the crystal's structure and ground state.", "DFT often gives a metal weak moments that the real one lacks, so this one's may not be real.", "In its magnetic order, a distortion strains the crystal by up to 0.9%, which is averaged out in the structure that is given."]}, "run_times": {"this_property": ["r²SCAN relaxation in a fixed cell, 9 runs (8 atoms, 704 k-points, spin-polarised): from 44 s (1 step) to 4.3 min (4 steps) on 16 vCPUs (Intel Xeon), summing to 22 min."]}}